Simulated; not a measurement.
{"series": "Ions by the loss of Cp from TiCp(NH2)ₙ, in the gas", "what_changes": "the number of NH2 ligands, n", "about": "These values are gathered from the members' own records, and the series may have further members that aren't given here. A pair of members is compared in the methods that have both. The methods disagree on it if two put it in opposite orders, each by more than any stated margin, and it's otherwise too close to tell if one is within that margin. Signs are counted likewise. A percentage is null where the mean size is within the margin. Agreement between methods doesn't show that they're right.", "quantities": [{"quantity": "the threshold at 0 K of dissociative attachment, with the electron on what is lost, in eV", "methods_and_checks": ["A threshold is the least energy that an electron has to bring for the parts at rest, with no barrier or resonance calculated, and a negative one means that the step gives out energy. Single points in PySCF, in a triple-zeta basis with diffuse functions (quadruple zeta for CCSD(T)), on ωB97X-D3(BJ) structures, with a shared spin–orbit shift and, unless the value is vertical, zero-point energy. A member may never have been made. Each ion has the lowest form that any start reached. Other isomers weren't searched for, and may lie lower. Thresholds of attachment aren't checked against measurements."], "members": [{"member": "e⁻ + TiCp → Ti + Cp⁻", "note": "The methods disagree on the spin of Ti: the quintet is lower in r²SCAN-D4, by up to 0.37 eV. The relaxed Ti is taken as the triplet in every method. The doublet of TiCp lies too close to its quartet to be sure of its spin.", "ωB97M-V": 1.6, "PBE0-D3(BJ)": 2.06, "r²SCAN-D4": 2.38, "B2GP-PLYP-D3(BJ)": 1.66, "CCSD(T)": 1.79}, {"member": "e⁻ + TiCp(NH2) → Ti(NH2) + Cp⁻", "ωB97M-V": 2.61, "PBE0-D3(BJ)": 2.56, "r²SCAN-D4": 2.55, "B2GP-PLYP-D3(BJ)": 2.68, "CCSD(T)": 2.87}, {"member": "e⁻ + TiCp(NH2)2 → Ti(NH2)2 + Cp⁻", "ωB97M-V": 2.43, "PBE0-D3(BJ)": 2.41, "r²SCAN-D4": 2.41, "B2GP-PLYP-D3(BJ)": 2.51, "CCSD(T)": 2.69}, {"member": "e⁻ + TiCp(NH2)3 → Ti(NH2)3 + Cp⁻", "ωB97M-V": 1.37, "PBE0-D3(BJ)": 1.47, "r²SCAN-D4": 1.64, "B2GP-PLYP-D3(BJ)": 1.74}], "agreement": {"margin": 0.05, "all methods": {"on_each_member's_sign": {"agree": 4, "disagree": 0}, "on_each_pair's_order": {"agree": 4, "disagree": 1, "too_close_to_tell": 1}}, "PBE0-D3(BJ) against ωB97M-V": {"on_each_member's_sign": {"agree": 4, "disagree": 0}, "on_each_pair's_order": {"agree": 6, "disagree": 0}, "mean_difference": 0.122, "mean_absolute_difference_as_percent_of_the_mean_size": 7.9, "mean_absolute_difference_in_changes_between_members_as_percent_of_their_mean_size": 36.3}, "r²SCAN-D4 against ωB97M-V": {"on_each_member's_sign": {"agree": 4, "disagree": 0}, "on_each_pair's_order": {"agree": 5, "disagree": 0, "too_close_to_tell": 1}, "mean_difference": 0.242, "mean_absolute_difference_as_percent_of_the_mean_size": 14.1, "mean_absolute_difference_in_changes_between_members_as_percent_of_their_mean_size": 61.8}, "B2GP-PLYP-D3(BJ) against ωB97M-V": {"on_each_member's_sign": {"agree": 4, "disagree": 0}, "on_each_pair's_order": {"agree": 5, "disagree": 1}, "mean_difference": 0.145, "mean_absolute_difference_as_percent_of_the_mean_size": 7.2, "mean_absolute_difference_in_changes_between_members_as_percent_of_their_mean_size": 20.7}, "CCSD(T) against ωB97M-V": {"on_each_member's_sign": {"agree": 3, "disagree": 0}, "on_each_pair's_order": {"agree": 3, "disagree": 0}, "mean_difference": 0.237, "mean_absolute_difference_as_percent_of_the_mean_size": 10.7, "mean_absolute_difference_in_changes_between_members_as_percent_of_their_mean_size": 6.9}}}, {"quantity": "the threshold at 0 K of dissociative ionisation, in eV", "methods_and_checks": ["A threshold is the least energy that an electron has to bring for the parts at rest, with no barrier or resonance calculated, and a negative one means that the step gives out energy. Single points in PySCF, in a triple-zeta basis with diffuse functions (quadruple zeta for CCSD(T)), on ωB97X-D3(BJ) structures, with a shared spin–orbit shift and, unless the value is vertical, zero-point energy. A member may never have been made. Each ion has the lowest form that any start reached. Other isomers weren't searched for, and may lie lower. The check that follows covers only the members that are marked as within it. On 16 measured thresholds of dissociative ionisation (of halomethanes, three hydrides and three carbonyls), ωB97M-V is off by a mean of 0.25 eV (2.1%), which passes the limit of 3% that was set beforehand, as do its trends."], "members": [{"member": "e⁻ + TiCp → Ti⁺ + Cp + 2 e⁻", "note": "ωB97M-V is 0.70 eV from CCSD(T) for this value, so the main value is unsure. The doublet of TiCp lies too close to its quartet to be sure of its spin.", "ωB97M-V": 9.98, "PBE0-D3(BJ)": 10.2, "r²SCAN-D4": 10.18, "B2GP-PLYP-D3(BJ)": 10.31, "CCSD(T)": 10.68}, {"member": "e⁻ + TiCp(NH2) → Ti(NH2)⁺ + Cp + 2 e⁻", "note": "ωB97M-V is 0.42 eV from CCSD(T) for this value, so the main value is unsure.", "ωB97M-V": 10.55, "PBE0-D3(BJ)": 10.6, "r²SCAN-D4": 10.64, "B2GP-PLYP-D3(BJ)": 10.73, "CCSD(T)": 10.97}, {"member": "e⁻ + TiCp(NH2)2 → Ti(NH2)2⁺ + Cp + 2 e⁻", "note": "ωB97M-V is 0.35 eV from CCSD(T) for this value, so the main value is unsure.", "ωB97M-V": 10.54, "PBE0-D3(BJ)": 10.48, "r²SCAN-D4": 10.45, "B2GP-PLYP-D3(BJ)": 10.69, "CCSD(T)": 10.89}, {"member": "e⁻ + TiCp(NH2)3 → Ti(NH2)3⁺ + Cp + 2 e⁻", "ωB97M-V": 9.64, "PBE0-D3(BJ)": 9.57, "r²SCAN-D4": 9.51, "B2GP-PLYP-D3(BJ)": 9.84}], "agreement": {"margin": 0.05, "all methods": {"on_each_member's_sign": {"agree": 4, "disagree": 0}, "on_each_pair's_order": {"agree": 5, "disagree": 0, "too_close_to_tell": 1}}, "PBE0-D3(BJ) against ωB97M-V": {"on_each_member's_sign": {"agree": 4, "disagree": 0}, "on_each_pair's_order": {"agree": 5, "disagree": 0, "too_close_to_tell": 1}, "mean_difference": 0.035, "mean_absolute_difference_as_percent_of_the_mean_size": 1.0, "mean_absolute_difference_in_changes_between_members_as_percent_of_their_mean_size": 29.8}, "r²SCAN-D4 against ωB97M-V": {"on_each_member's_sign": {"agree": 4, "disagree": 0}, "on_each_pair's_order": {"agree": 5, "disagree": 0, "too_close_to_tell": 1}, "mean_difference": 0.0175, "mean_absolute_difference_as_percent_of_the_mean_size": 1.3, "mean_absolute_difference_in_changes_between_members_as_percent_of_their_mean_size": 35.6}, "B2GP-PLYP-D3(BJ) against ωB97M-V": {"on_each_member's_sign": {"agree": 4, "disagree": 0}, "on_each_pair's_order": {"agree": 5, "disagree": 0, "too_close_to_tell": 1}, "mean_difference": 0.215, "mean_absolute_difference_as_percent_of_the_mean_size": 2.1, "mean_absolute_difference_in_changes_between_members_as_percent_of_their_mean_size": 17.0}, "CCSD(T) against ωB97M-V": {"on_each_member's_sign": {"agree": 3, "disagree": 0}, "on_each_pair's_order": {"agree": 2, "disagree": 0, "too_close_to_tell": 1}, "mean_difference": 0.49, "mean_absolute_difference_as_percent_of_the_mean_size": 4.7, "mean_absolute_difference_in_changes_between_members_as_percent_of_their_mean_size": 61.4}}}, {"quantity": "the threshold at 0 K of dissociative attachment, with the electron on what remains, in eV", "methods_and_checks": ["A threshold is the least energy that an electron has to bring for the parts at rest, with no barrier or resonance calculated, and a negative one means that the step gives out energy. Single points in PySCF, in a triple-zeta basis with diffuse functions (quadruple zeta for CCSD(T)), on ωB97X-D3(BJ) structures, with a shared spin–orbit shift and, unless the value is vertical, zero-point energy. A member may never have been made. Each ion has the lowest form that any start reached. Other isomers weren't searched for, and may lie lower. Thresholds of attachment aren't checked against measurements."], "members": [{"member": "e⁻ + TiCp → Ti⁻ + Cp", "note": "ωB97M-V is 0.37 eV from CCSD(T) for this value, so the main value is unsure. The doublet of TiCp lies too close to its quartet to be sure of its spin.", "ωB97M-V": 3.33, "PBE0-D3(BJ)": 3.4, "r²SCAN-D4": 3.24, "B2GP-PLYP-D3(BJ)": 3.61, "CCSD(T)": 3.7}, {"member": "e⁻ + TiCp(NH2) → Ti(NH2)⁻ + Cp", "ωB97M-V": 3.66, "PBE0-D3(BJ)": 3.74, "r²SCAN-D4": 3.77, "B2GP-PLYP-D3(BJ)": 3.84, "CCSD(T)": 3.83}, {"member": "e⁻ + TiCp(NH2)2 → Ti(NH2)2⁻ + Cp", "note": "In the reference determinant of CCSD(T), Ti(NH2)2⁻ is a mixture of spins (⟨S²⟩ is 1.18, against 0.75 for a pure doublet), which makes CCSD(T) and B2GP-PLYP-D3(BJ) less sure.", "ωB97M-V": 3.79, "PBE0-D3(BJ)": 3.82, "r²SCAN-D4": 3.82, "B2GP-PLYP-D3(BJ)": 4.05, "CCSD(T)": 3.97}, {"member": "e⁻ + TiCp(NH2)3 → Ti(NH2)3⁻ + Cp", "note": "The methods disagree on the spin of Ti(NH2)3⁻: the triplet is lower in PBE0-D3(BJ) and B2GP-PLYP-D3(BJ), by up to 0.10 eV. The relaxed Ti(NH2)3⁻ is taken as the singlet in every method. In ωB97M-V, Ti(NH2)3⁻ is a mixture of spins (⟨S²⟩ is 0.34, against 0.00 for a pure singlet), and no energy is corrected for that.", "ωB97M-V": 3.29, "PBE0-D3(BJ)": 3.42, "r²SCAN-D4": 3.47, "B2GP-PLYP-D3(BJ)": 3.8}], "agreement": {"margin": 0.05, "all methods": {"on_each_member's_sign": {"agree": 4, "disagree": 0}, "on_each_pair's_order": {"agree": 3, "disagree": 0, "too_close_to_tell": 3}}, "PBE0-D3(BJ) against ωB97M-V": {"on_each_member's_sign": {"agree": 4, "disagree": 0}, "on_each_pair's_order": {"agree": 5, "disagree": 0, "too_close_to_tell": 1}, "mean_difference": 0.0775, "mean_absolute_difference_as_percent_of_the_mean_size": 2.2, "mean_absolute_difference_in_changes_between_members_as_percent_of_their_mean_size": 16.9}, "r²SCAN-D4 against ωB97M-V": {"on_each_member's_sign": {"agree": 4, "disagree": 0}, "on_each_pair's_order": {"agree": 4, "disagree": 0, "too_close_to_tell": 2}, "mean_difference": 0.0575, "mean_absolute_difference_as_percent_of_the_mean_size": 2.9, "mean_absolute_difference_in_changes_between_members_as_percent_of_their_mean_size": 48.6}, "B2GP-PLYP-D3(BJ) against ωB97M-V": {"on_each_member's_sign": {"agree": 4, "disagree": 0}, "on_each_pair's_order": {"agree": 4, "disagree": 0, "too_close_to_tell": 2}, "mean_difference": 0.307, "mean_absolute_difference_as_percent_of_the_mean_size": 8.7, "mean_absolute_difference_in_changes_between_members_as_percent_of_their_mean_size": 55.2}, "CCSD(T) against ωB97M-V": {"on_each_member's_sign": {"agree": 3, "disagree": 0}, "on_each_pair's_order": {"agree": 3, "disagree": 0}, "mean_difference": 0.24, "mean_absolute_difference_as_percent_of_the_mean_size": 6.7, "mean_absolute_difference_in_changes_between_members_as_percent_of_their_mean_size": 43.5}}}]}